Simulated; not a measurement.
{"formula": "MgAgGa", "space_group": "P-62m", "property": "optical response and colour of a metal", "method": {"name": "r²SCAN", "program": "dft", "known_error": "In our tests on 21 metals, its reflectance near 633 nm missed the measured one by 4 percentage points in the median, but by 19 to 28 in copper, TiN and AuAl₂, and in an earlier test by 38 in VN."}, "notes": ["The spectrum is that of independent particles, without local fields or spin–orbit coupling. The free electrons' damping isn't calculated, but taken as 0.1 eV. The transitions between bands are smeared by 0.1 eV, and their lifetimes, which would smooth peaks and dips, are left out.", "A reflectance is a flat surface's at normal incidence, and the colour is that of its mirror reflection in daylight. They and ε are means over polarisations. The film is free-standing and has that mean ε, and the sunlight is AM1.5G. The sphere is far smaller than the wavelength, and a value for a range is a mean over photon energy.", "r²SCAN puts the filled d bands of Ag too high, so any transitions from them begin too low, in a true metal by some tenths of an eV.", "The lowest plasmon is taken as the first energy at which ε₁ rises through zero with an ε₂ under 2, or under 5 if that zero is sharp. The strongest peak of energy loss can lie far higher. Over 8 eV ε₁ often grazes zero, so the plasmon can be many eV wide, and another zero could have counted. Its energy hasn't been tested against measurement."], "caution": "The crystal's structure or ground state is in some doubt; see the notes after the results.", "values": {"unscreened_plasma_energy_of_free_electrons_eV": 5.73, "least_unscreened_plasma_energy_over_polarisations_eV": 5.31, "polarisation_of_plasmon_and_onset": "along c", "lowest_plasmon_eV": 11.12, "interband_onset_eV": null, "reflectance_percent": {"450 nm": 77, "550 nm": 71, "633 nm": 68, "650 nm": 67}, "permittivity_at_633_nm": {"ε1": -7.3, "ε2": 27}, "interband_ε2": {"0.5 eV": 104, "0.75 eV": 98, "1 eV": 48, "1.25 eV": 26, "1.5 eV": 26, "2 eV": 27, "3 eV": 11, "5 eV": 2.6}, "plasmonic_quality_−ε1/ε2_at_633_nm": 0.27, "colour_CIELAB": {"L*": 87, "a*": 0, "b*": -5, "C*": 5}, "sunlight_absorbed_by_an_opaque_piece_percent": 26, "daylight_through_a_10_nm_film_percent": 13, "width_of_hyperbolic_range_eV": 0.0, "absorption_of_a_small_sphere_in_water_um2_per_um3": {"400 to 700 nm": 8.3, "700 to 1350 nm": 3.8}, "mean_interband_ε2_from_800_to_2500_nm": 58}, "structure": {"cell": {"a": 7.673, "c": 3.121}, "sites": [["Mg", "3f", 0.3689, 0, 0], ["Ag", "1a", 0, 0, 0], ["Ag", "2d", "1/3", "2/3", 0.5], ["Ga", "3g", 0.7033, 0, 0.5]], "relaxed_in": "r²SCAN", "starting_structure": "a calculated one from the Open Quantum Materials Database"}, "ground_state": {"method": "r²SCAN", "program": "dft", "energy_above_hull_meV_per_atom": 0, "magnetic_order": "none"}, "notes_on_the_results": {"notes": ["The free electrons' plasma energy is 5.73 eV (5.3 across c and 6.5 along c). The plasmon is given for light polarised along c, where the crystal conducts best. With the transitions between bands, the lowest plasmon lies at 11.12 eV, where that polarisation's ε₁ rises through zero and ε₂, with the free electrons' part, is 0.90.", "For light polarised along c, the ε₂ of the transitions between bands is already over 1 at 0.3 eV, the lowest energy that is looked at, so no onset is given. A clear window, in which it stays under 1 just above the plasmon, is looked for only where the plasmon lies under 5 eV.", "At 633 nm, by axis, ε is 2.6 + 33i across c and −27 + 16i along c. Depending on the polarisation, it reflects 60% across c and 83% along c, a contrast of 23 points.", "The absorption of a small sphere of it in water has no strong, clear peak between 0.5 and 5 eV, but rises to 187 μm² per μm³ by 5 eV. The sphere's plasmon needs ε₁ near −3.5 and a small ε₂.", "From 1.51 eV to 2.08 eV, ε₁ is negative for one polarisation and positive for another. But to count as hyperbolic it has to be larger in size than ε₂ in both, and no such range is 0.05 eV wide. Within that stretch it comes nearest at 1.84 eV, where ε is 3.3 + 30i across c and −32 + 19i along c.", "The remaining notes are on the crystal's structure and ground state.", "Learned potentials relaxed some other structures of this formula and put them higher, and DFT didn't calculate them, so one may still be lower."]}, "run_times": {"this_property": ["r²SCAN single point with independent-particle optics (9 atoms, 504 k-points, 114 bands, k·p interpolation between the k-points): 91 s on 4 vCPUs (AMD EPYC)."]}}